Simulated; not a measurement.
{"formula": "GaOF", "space_group": "P4_12_12", "property": "Seebeck coefficient against doping and temperature", "of": {"carriers": "holes"}, "method": {"name": "Boltzmann equation at a constant relaxation time, on HSE06's bands with spin–orbit coupling, as our own script fitted them to its levels and r²SCAN's", "program": "The DFT code and BoltzTraP2 26.3.1", "known_error": "In our only tests with gaps over 1 eV in r²SCAN, on three oxides and TiCoSb, whose gaps reach 2.2 eV, it fell short of all 14 measured coefficients, typically by a third."}, "notes": ["BoltzTraP2 interpolated the bands from 83 k-points that symmetry leaves distinct, and misses further points near the edges by about 1 meV.", "Each mass is that of one parabolic band with as many holes and the same conductivity or Seebeck coefficient.", "The values without an axis are for grains of all orientations side by side.", "While one sign of carrier conducts, the coefficient depends on how the relaxation time changes with energy, and not on its length. The second set of values has scattering in proportion to the density of states, which in doped crystals missed measurements by more, nearly always falling short, and sometimes had the wrong sign.", "Doping only moves the Fermi level in the static crystal's bands, which is crude at 10²¹ per cm³. Phonon drag and polarons are left out, and whether the crystal can be so doped or so heated isn't calculated.", "The remaining notes are on the crystal's structure and ground state.", "The gap in r²SCAN is typically 20 to 30% too narrow, by our tests."], "caution": "Some of these results are doubtful; see the notes after them.", "values": {"net_doping_per_cm3": [1e+18, 1e+19, 1e+20, 1e+21], "seebeck_coefficient_microvolt_per_K": {"300 K": [666, 468, 275, 109], "600 K": [766, 568, 371, 186], "900 K": [820, 622, 424, 231]}, "seebeck_coefficient_with_scattering_by_density_of_states_microvolt_per_K": {"300 K": [601, 404, 212, 54], "600 K": [695, 497, 300, 114], "900 K": [755, 556, 359, 167]}, "seebeck_coefficient_by_axis_microvolt_per_K": {"a": {"300 K": [666, 468, 274, 106], "600 K": [759, 561, 364, 176], "900 K": [810, 612, 414, 220]}, "c": {"300 K": [672, 475, 283, 134], "600 K": [818, 620, 424, 245], "900 K": [873, 675, 477, 283]}}, "conductivity_over_relaxation_time_1e18_per_ohm_m_s": {"300 K": [0.008, 0.08, 0.79, 6.8], "600 K": [0.0059, 0.059, 0.58, 5.2], "900 K": [0.0042, 0.042, 0.42, 3.8]}, "conductivity_over_relaxation_time_by_axis_1e18_per_ohm_m_s": {"a": {"300 K": [0.011, 0.11, 1.1, 9.1], "600 K": [0.0078, 0.078, 0.76, 6.7], "900 K": [0.0053, 0.053, 0.53, 4.8]}, "c": {"300 K": [0.0023, 0.023, 0.23, 2.1], "600 K": [0.0022, 0.022, 0.22, 2.1], "900 K": [0.002, 0.02, 0.2, 2.0]}}, "fermi_level_below_the_valence_band_top_eV": {"300 K": [-0.14, -0.08, -0.01, 0.08], "600 K": [-0.34, -0.22, -0.1, 0.04], "900 K": [-0.57, -0.39, -0.22, -0.03]}, "conductivity_mass_in_electron_masses": {"300 K": [3.5, 3.5, 3.6, 4.2], "600 K": [4.8, 4.8, 4.8, 5.4], "900 K": [6.7, 6.7, 6.8, 7.3]}, "seebeck_mass_in_electron_masses": {"300 K": [3.8, 3.8, 3.9, 4.0], "600 K": [4.1, 4.1, 4.1, 4.2], "900 K": [4.2, 4.2, 4.2, 4.2]}, "highest_power_factor_over_relaxation_time_1e10_W_per_m_K2_s": {"300 K": 8.5, "600 K": 18, "900 K": 20}, "doping_at_that_power_factor_per_cm3": {"300 K": 5e+20, "600 K": 1e+21, "900 K": 1e+21}, "seebeck_coefficient_at_that_power_factor_microvolt_per_K": {"300 K": 147, "600 K": 186, "900 K": 231}, "gap_of_these_bands_eV": 5.07}, "structure": {"cell": {"a": 4.886, "c": 5.604}, "sites": [["Ga", "4a", 0.0648, 0.0648, 0], ["O", "4a", 0.3328, 0.3328, 0], ["F", "4a", 0.6895, 0.6895, 0]], "relaxed_in": "r²SCAN", "starting_structure": "a calculated one, made by putting other elements into a structure from the Materials Project or the Crystallography Open Database and relaxing it with the learned potential PET-OMat"}, "ground_state": {"method": "r²SCAN", "program": "dft", "energy_above_hull_meV_per_atom": 14, "magnetic_order": "none"}, "notes_on_the_results": {"notes": ["The bands are r²SCAN's, corrected by a fit to HSE06's own levels at 42 k-points. Near the edges the fit misses a point that is left out of it by about 1 meV, on average.", "The bands have a gap of 5.07 eV, against a gap of 3.79 eV in r²SCAN with spin–orbit coupling.", "Within 0.3 eV of their top, the valence bands have maxima at Γ (one valley) and at Z (one valley, 0.11 eV lower). Valleys with a barrier of under 15 meV between them count as one.", "The highest power factor is sought among the dopings of 10¹⁷ to 10²¹ per cm³ that give the coefficient the carriers' own sign, and leave the Fermi level within 0.5 eV of the gap. At 600 and 900 K it is still rising at one of those limits."]}, "run_times": {"this_property": ["r²SCAN+SOC single point with band energies, 3 runs (12 atoms, 64 k-points): from 7 s (bands at 45 k-points) to 12 s (bands at 20 k-points) on 16 vCPUs, summing to 27 s.", "r²SCAN+SOC single point with band energies (12 atoms, 64 k-points, bands at 10 k-points): 18 s on 4 vCPUs (Intel Xeon).", "Gaussian-process model of a hybrid's correction to the bands, 3 runs: 1 to 2 s each on 4 vCPUs (AMD EPYC), summing to 5 s.", "HSE06+SOC single point with band energies, 2 runs (12 atoms, 32 k-points, light settings): 77 s (bands at 14 k-points) and 2.2 min (bands at 18 k-points) on 16 vCPUs (Intel Xeon).", "BoltzTraP2, band interpolation and Boltzmann transport (12 atoms, 14 bands, 83 irreducible k-points): 7 s on 4 vCPUs (AMD EPYC).", "BoltzTraP2, band interpolation and search for valleys (12 atoms, 14 bands, 83 irreducible k-points): 3 s on 4 vCPUs (AMD EPYC).", "Together these used 66 vCPU-minutes."]}}